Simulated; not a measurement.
{"formula": "AlSiSe3", "space_group": "P-31m", "property": "point defect", "of": {"defect": "Se vacancy"}, "method": {"name": "r²SCAN+rVV10 supercell at one k-point, searched from several starting structures in PBEsol, corrected for its size, and set against HSE06's band edges", "program": "VASP 6.6.1, with our DFT code for the band edges and the permittivity, and pydefect 0.10.1 for the correction", "known_error": "Seven anion vacancies' levels were 0.6 eV from measured ones on average; formation energies were 0.5 eV off for Schottky and Frenkel pairs, nearly all in halides, and a like calculation of neutral oxygen vacancies was 0.8 eV off."}, "notes": ["Charges from +2 to −4 were calculated, in a supercell of 60 atoms whose images lie 10.9 Å apart. There, at one mean-value k-point, away from Γ, VASP relaxed 20 defect structures with PBEsol, and then, with r²SCAN+rVV10, the best at each charge that the defect held. A relaxation stops, often at its first step in the second functional, once it is predicted to gain under 4 meV more in the first or 8 meV in the second, and that gain is counted. One that runs out of steps may have up to 50 meV left. The size correction (after Kumagai and Oba) uses a static permittivity of 5.2 to 13.8 by axis.", "The remaining notes are on the crystal's structure and ground state.", "The gap in r²SCAN+rVV10 is typically 20 to 30% too narrow, by our tests."], "caution": "Some of these results are doubtful; see the notes after them.", "values": {"stable_charges": null, "transition_levels": null, "formation_energy_with_fermi_level_at_valence_band_top_eV": null, "formation_energy_with_fermi_level_in_mid_gap_eV": null}, "structure": {"cell": {"a": 6.278, "c": 6.681}, "sites": [["Al", "2c", "1/3", "2/3", 0], ["Si", "2e", 0, 0, 0.1672], ["Se", "6k", 0.3541, 0, 0.2447]], "relaxed_in": "r²SCAN+rVV10", "starting_structure": "a calculated one, made by putting other elements into a structure from the Materials Project or the Crystallography Open Database and relaxing it with the learned potential PET-OMat"}, "ground_state": {"method": "r²SCAN+rVV10", "program": "our DFT code", "energy_above_hull_meV_per_atom": 1, "magnetic_order": "none"}, "notes_on_the_results": {"notes": ["The band edges are HSE06's, by our DFT code, 2.5 eV apart. Aligned by the mean electrostatic potential, HSE06's valence-band top lies 0.29 eV below r²SCAN+rVV10's, and its conduction-band bottom 0.12 eV above r²SCAN+rVV10's, whose gap is 2.10 eV with the supercell's settings. Unless it is said below, a deep level stays put while those edges move, so its depth changes by that edge's shift.", "The defect's levels aren't settled, since at a charge of −4 the whole cell rearranged. Started from the same rearrangement, the perfect supercell gains nothing that matters in PBEsol, so the rearrangement is the defect's own, and reaches too far for this cell.", "The study goes on without counting those runs of the defect, so none of the numbers below is settled. That leaves no calculated state at a charge of −4, though one there may be stable. It may lie far lower, so any formation energy below may be far too high, and any charge beyond those that were calculated is a guess. As the Fermi level rises through the gap, the defect's charge goes from +2 to +1, then 0, then −2. (+2/+1) lies 0.20 eV above the valence-band top and 2.31 eV below the conduction-band bottom. (+1/0) lies 0.64 eV above the valence-band top and 1.87 eV below the conduction-band bottom. (0/−2) lies 2.33 eV above the valence-band top and 0.18 eV below the conduction-band bottom. It takes more than one electron at once (negative U), and there the charge −1 lies 0.13 eV higher.", "At a charge of 0, its nearest Si (at first 2.28 Å away) moves about 0.3 Å inwards, and its 2 nearest Al (at first 2.61 Å away) move about 0.3 Å outwards. At a charge of +1, with one unpaired electron and 51% of the atoms' spin on one Si, its nearest Si (at first 2.28 Å away) moves by under 0.05 Å on average, and its 2 nearest Al (at first 2.61 Å away) move about 0.35 Å outwards. At a charge of +2, its nearest Si (at first 2.28 Å away) moves about 0.75 Å outwards, and its 2 nearest Al (at first 2.61 Å away) move about 0.4 Å outwards, and one Se and one Si have formed a bond of 2.50 Å. At a charge of −2, its nearest Si (at first 2.28 Å away) moves about 0.3 Å inwards, and its 2 nearest Al (at first 2.61 Å away) move about 0.15 Å outwards.", "Formation energy, not settled: 1.55 eV with the Fermi level in mid-gap (0.72 eV at the valence-band top and 1.19 eV at the conduction-band bottom), under the conditions of growth that favour the defect most, with a chemical potential, counted from the element at 0 K, of −0.76 eV for Se, in equilibrium with elemental Si and solid SiSe₂ (structure by analogy). These energies put the crystal 1 meV per atom above its competing phases of other formulas, which is within the functional's error, so it is taken as level with them, which narrows the chemical potentials' range or fixes them.", "At a charge of +1 the defect can capture an electron from the conduction-band bottom, which frees 1.87 eV. Its luminescence isn't settled, since its levels aren't, so these numbers are only for information. The atoms then move, by 2.7 amu^½ Å in mass-weighted distance, and give 0.66 eV to phonons, so the emission peaks at 1.22 eV. Of that relaxation, 0.11 eV is the correction for the cell's size, mostly for the ions' polarisation beyond it. The motion and its forces are only those within the cell. By the forces that set off that motion, the phonons' mean energy is 30 meV, and so the Huang–Rhys factor is 22. That makes the band 0.33 eV wide at half its height in the cold, and 0.46 eV at 300 K. The two states' parabolas cross 0.56 eV up, which is the classical barrier to capture without light. Any error in HSE06's gap passes into these energies.", "At a charge of −4 at least one starting structure didn't settle, or rearranged the whole cell, and is left out. That near the valence-band top, and at so high a charge, (+2/+1) may not lie in the gap at all, given the error of the correction for the cell's size. That near the conduction-band bottom, and at so high a charge, (0/−2) may not lie in the gap at all, given the error of the correction for the cell's size.", "These further numbers aren't settled. A state at a charge of −4 isn't counted, since the whole cell rearranged. If it is counted, then by r²SCAN+rVV10's own states, at +2, +1, 0, −1, −2, −3 and −4, the uncounted state at a charge of −4 misses being stable by 0.05 eV."]}, "run_times": {"this_property": ["Our DFT code, r²SCAN single point, 2 runs (10 atoms): 6 s (4×4×4 k-mesh) and 8 s (192 k-points) on 4 vCPUs.", "Our DFT code, r²SCAN single point with band energies, 3 runs (10 atoms, 4×4×4 k-mesh): from 7 s (bands at 36 k-points) to 23 s (bands at 54 k-points) on 4 vCPUs, summing to 46 s.", "Our DFT code, HSE06 single point with band energies (10 atoms, 4×4×4 k-mesh, bands at 3 k-points): 48 s on 16 vCPUs (AMD EPYC).", "Our DFT code, r²SCAN single point with band energies (10 atoms, 96 k-points, bands at 4 k-points): 12 s on 4 vCPUs (Intel Xeon).", "Our DFT code, r²SCAN DFPT Γ-point phonons, permittivity and Born charges with their ground state (10 atoms, 81 k-points, 375-point k-mesh for the density and further k-points of its own for the field's response): 44 s on 16 vCPUs (AMD EPYC).", "pydefect, finite-size charge corrections, 24 runs: 2 to 4 s each on 4 vCPUs, summing to 68 s.", "Its runs, timed or not, include those on the perfect crystal, and any on an element, but not those behind its hull of competing phases."]}}